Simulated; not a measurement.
{"series": "Monolayers with Hf on the site of a cation", "what_changes": "the host", "about": "These values are gathered from the members' own records, and the series may have further members that aren't given here. A pair of members is compared in the methods that have both. The methods disagree on it if two put it in opposite orders, each by more than any stated margin, and it's otherwise too close to tell if one is within that margin. Signs are counted likewise. A percentage is null where the mean size is within the margin. Agreement between methods doesn't show that they're right.", "quantities": [{"quantity": "the neutral defect's formation energy, with every element from its own phase, in eV", "methods_and_checks": ["Plane-wave DFT, of single defects or pairs in free-standing monolayers, in cells of 72 to 252 sites at Γ, with no spin–orbit coupling. Each charge's lowest shape and spin was searched for, and charged cells are corrected to a lone defect. HSE06, r²SCAN+rVV10 and rev-vdW-DF2 are relaxed on their own lattices. The screened hybrid, whose exact exchange follows the sheet's screening, is a single point on HSE06's structure. X_Y is X on a site of Y, v a vacancy, ad an adatom and i an interstitial. The levels missed their lab check, by about 15% of the gap against 12 that were measured on substrates, and ordered those no better than chance. HSE06's type of doping was right in 24 of 26 cases. No formation energy was checked against a measurement."], "members": [{"member": "Hf_Mo in MoS₂", "HSE06": -0.07, "r²SCAN+rVV10": -0.37, "rev-vdW-DF2": -0.13}, {"member": "Hf_W in WS₂", "HSE06": -0.29, "r²SCAN+rVV10": -0.6, "rev-vdW-DF2": -0.35}, {"member": "Hf_W in WSe₂", "HSE06": -0.79, "r²SCAN+rVV10": -1.02, "rev-vdW-DF2": -0.73}, {"member": "Hf_Mo in MoSe₂", "HSE06": -0.43, "r²SCAN+rVV10": -0.6, "rev-vdW-DF2": -0.33}, {"member": "Hf_Mo in MoTe₂", "HSE06": -0.73, "r²SCAN+rVV10": -0.77, "rev-vdW-DF2": -0.52}, {"member": "Hf_B in h-BN", "note": "The defect bends or strains the whole cell, so its energies depend on the cell's size, and a substrate would change them.", "HSE06": 4.08, "r²SCAN+rVV10": 3.98, "rev-vdW-DF2": 4.0}, {"member": "Hf_In in InSe", "note": "In rev-vdW-DF2 a carrier spreads over the cell, unlike in HSE06.", "HSE06": 0.59, "r²SCAN+rVV10": 0.63, "rev-vdW-DF2": 0.38}, {"member": "Hf_Zr in ZrS₂", "HSE06": -0.02, "r²SCAN+rVV10": -0.01, "rev-vdW-DF2": -0.01}, {"member": "Hf_Zr in ZrSe₂", "HSE06": 0.06, "r²SCAN+rVV10": 0.09, "rev-vdW-DF2": 0.07}, {"member": "Hf_Pt in PtSe₂", "note": "Its reservoir is a metal that HSE06 suits poorly.", "HSE06": -2.56, "r²SCAN+rVV10": -2.81, "rev-vdW-DF2": -2.45}, {"member": "Hf_Pt in PtS₂", "note": "Its reservoir is a metal that HSE06 suits poorly.", "HSE06": -3.31, "r²SCAN+rVV10": -3.53, "rev-vdW-DF2": -3.16}, {"member": "Hf_Sn in SnS₂", "HSE06": -3.44, "r²SCAN+rVV10": -3.28, "rev-vdW-DF2": -3.04}, {"member": "Hf_Pd in PdSe₂", "note": "Its reservoir is a metal that HSE06 suits poorly.", "HSE06": -0.86, "r²SCAN+rVV10": -1.42, "rev-vdW-DF2": -1.17}, {"member": "Hf_Mo in MoSSe", "HSE06": -0.35, "r²SCAN+rVV10": -0.58, "rev-vdW-DF2": -0.33}, {"member": "Hf_W in WSSe", "HSE06": -0.6, "r²SCAN+rVV10": -0.87, "rev-vdW-DF2": -0.61}, {"member": "Hf_W in WTe₂", "HSE06": -1.29, "r²SCAN+rVV10": -1.42, "rev-vdW-DF2": -1.14}, {"member": "Hf_Ti in TiS₃", "HSE06": -0.82, "r²SCAN+rVV10": -0.8, "rev-vdW-DF2": -0.68}], "agreement": {"margin": 0.1, "all methods": {"on_each_member's_sign": {"agree": 14, "disagree": 0, "too_close_to_tell": 3}, "on_each_pair's_order": {"agree": 122, "disagree": 1, "too_close_to_tell": 13}}, "r²SCAN+rVV10 against HSE06": {"on_each_member's_sign": {"agree": 14, "disagree": 0, "too_close_to_tell": 3}, "on_each_pair's_order": {"agree": 122, "disagree": 1, "too_close_to_tell": 13}, "mean_difference": -0.15, "mean_absolute_difference_as_percent_of_the_mean_size": 15.1, "mean_absolute_difference_in_changes_between_members_as_percent_of_their_mean_size": 11.8}, "rev-vdW-DF2 against HSE06": {"on_each_member's_sign": {"agree": 14, "disagree": 0, "too_close_to_tell": 3}, "on_each_pair's_order": {"agree": 122, "disagree": 1, "too_close_to_tell": 13}, "mean_difference": 0.0371, "mean_absolute_difference_as_percent_of_the_mean_size": 10.3, "mean_absolute_difference_in_changes_between_members_as_percent_of_their_mean_size": 10.8}}}, {"quantity": "the (+1/0) level, in eV above the middle of each method's own gap", "methods_and_checks": ["Plane-wave DFT, of single defects or pairs in free-standing monolayers, in cells of 72 to 252 sites at Γ, with no spin–orbit coupling. Each charge's lowest shape and spin was searched for, and charged cells are corrected to a lone defect. HSE06, r²SCAN+rVV10 and rev-vdW-DF2 are relaxed on their own lattices. The screened hybrid, whose exact exchange follows the sheet's screening, is a single point on HSE06's structure. X_Y is X on a site of Y, v a vacancy, ad an adatom and i an interstitial. The levels missed their lab check, by about 15% of the gap against 12 that were measured on substrates, and ordered those no better than chance. HSE06's type of doping was right in 24 of 26 cases. No formation energy was checked against a measurement."], "members": [{"member": "Hf_Mo in MoS₂", "note": "HSE06's gap is 2.22 eV.", "HSE06": -1.12, "screened hybrid": -1.1, "r²SCAN+rVV10": -1.08, "rev-vdW-DF2": -1.1}, {"member": "Hf_W in WS₂", "note": "HSE06's gap is 2.36 eV. The defect overlaps its images, so this value depends on the cell's size. In r²SCAN+rVV10 it moves by -0.15 eV from Γ to the zone's boundary.", "HSE06": -1.27, "screened hybrid": -1.24, "r²SCAN+rVV10": -1.18}, {"member": "Hf_W in WSe₂", "note": "HSE06's gap is 2.08 eV.", "HSE06": -1.13, "screened hybrid": -1.09, "r²SCAN+rVV10": -1.03, "rev-vdW-DF2": -1.02}, {"member": "Hf_Mo in MoSe₂", "note": "HSE06's gap is 1.98 eV.", "HSE06": -1.0, "screened hybrid": -0.97, "r²SCAN+rVV10": -0.93, "rev-vdW-DF2": -0.94}, {"member": "Hf_Mo in MoTe₂", "note": "HSE06's gap is 1.57 eV.", "HSE06": -0.76, "screened hybrid": -0.73, "r²SCAN+rVV10": -0.72, "rev-vdW-DF2": -0.76}, {"member": "Hf_B in h-BN", "note": "HSE06's gap is 5.67 eV.", "HSE06": -0.92, "screened hybrid": -0.8, "r²SCAN+rVV10": -1.2, "rev-vdW-DF2": -0.87}, {"member": "Hf_In in InSe", "note": "HSE06's gap is 2.27 eV. In rev-vdW-DF2 a carrier spreads over the cell, unlike in HSE06.", "HSE06": 0.52, "screened hybrid": 0.49, "r²SCAN+rVV10": 0.39, "rev-vdW-DF2": 0.39}, {"member": "Hf_Zr in ZrS₂", "note": "No such level was found in or near the gap."}, {"member": "Hf_Zr in ZrSe₂", "note": "No such level was found in or near the gap."}, {"member": "Hf_Pt in PtSe₂", "note": "HSE06's gap is 1.98 eV.", "HSE06": -1.13, "screened hybrid": -1.02, "r²SCAN+rVV10": -0.96, "rev-vdW-DF2": -0.83}, {"member": "Hf_Pt in PtS₂", "note": "HSE06's gap is 2.69 eV.", "HSE06": -1.46, "screened hybrid": -1.33, "r²SCAN+rVV10": -1.21, "rev-vdW-DF2": -1.07}, {"member": "Hf_Sn in SnS₂", "note": "HSE06's gap is 2.52 eV. In HSE06 and the screened hybrid the perfect sheet's own level for trapped holes is deeper than this one or within 0.2 eV of it, so in this step the defect holds them little better, if at all. In HSE06 the charge +1 is never the lowest (negative U).", "HSE06": -1.45, "screened hybrid": -1.47}, {"member": "Hf_Pd in PdSe₂", "note": "HSE06's gap is 2.21 eV. The defect overlaps its images, so this value depends on the cell's size.", "HSE06": -1.41, "screened hybrid": -1.33}, {"member": "Hf_Mo in MoSSe", "note": "HSE06's gap is 2.10 eV.", "HSE06": -1.02, "screened hybrid": -1.0, "r²SCAN+rVV10": -0.98, "rev-vdW-DF2": -1.02}, {"member": "Hf_W in WSSe", "note": "HSE06's gap is 2.24 eV.", "HSE06": -1.18, "screened hybrid": -1.14, "r²SCAN+rVV10": -1.09, "rev-vdW-DF2": -1.11}, {"member": "Hf_W in WTe₂", "note": "HSE06's gap is 1.53 eV. At the charge +1, r²SCAN+rVV10 has another shape or spin than HSE06, and rev-vdW-DF2 starts from that.", "HSE06": -0.85, "screened hybrid": -0.81, "r²SCAN+rVV10": -0.76, "rev-vdW-DF2": -0.71}, {"member": "Hf_Ti in TiS₃", "note": "No such level was found in or near the gap."}], "agreement": {"margin": 0.1, "all methods": {"on_each_member's_sign": {"agree": 14, "disagree": 0}, "on_each_pair's_order": {"agree": 55, "disagree": 8, "too_close_to_tell": 28}}, "screened hybrid against HSE06": {"on_each_member's_sign": {"agree": 14, "disagree": 0}, "on_each_pair's_order": {"agree": 69, "disagree": 0, "too_close_to_tell": 22}, "mean_difference": 0.0457, "mean_absolute_difference_as_percent_of_the_mean_size": 4.9, "mean_absolute_difference_in_changes_between_members_as_percent_of_their_mean_size": 11.7}, "r²SCAN+rVV10 against HSE06": {"on_each_member's_sign": {"agree": 12, "disagree": 0}, "on_each_pair's_order": {"agree": 41, "disagree": 4, "too_close_to_tell": 21}, "mean_difference": 0.0475, "mean_absolute_difference_as_percent_of_the_mean_size": 11.2, "mean_absolute_difference_in_changes_between_members_as_percent_of_their_mean_size": 31.0}, "rev-vdW-DF2 against HSE06": {"on_each_member's_sign": {"agree": 11, "disagree": 0}, "on_each_pair's_order": {"agree": 32, "disagree": 2, "too_close_to_tell": 21}, "mean_difference": 0.0918, "mean_absolute_difference_as_percent_of_the_mean_size": 11.5, "mean_absolute_difference_in_changes_between_members_as_percent_of_their_mean_size": 34.1}}}, {"quantity": "the (0/-1) level, in eV above the middle of each method's own gap", "methods_and_checks": ["Plane-wave DFT, of single defects or pairs in free-standing monolayers, in cells of 72 to 252 sites at Γ, with no spin–orbit coupling. Each charge's lowest shape and spin was searched for, and charged cells are corrected to a lone defect. HSE06, r²SCAN+rVV10 and rev-vdW-DF2 are relaxed on their own lattices. The screened hybrid, whose exact exchange follows the sheet's screening, is a single point on HSE06's structure. X_Y is X on a site of Y, v a vacancy, ad an adatom and i an interstitial. The levels missed their lab check, by about 15% of the gap against 12 that were measured on substrates, and ordered those no better than chance. HSE06's type of doping was right in 24 of 26 cases. No formation energy was checked against a measurement."], "members": [{"member": "Hf_Mo in MoS₂", "note": "HSE06's gap is 2.22 eV.", "HSE06": -0.21, "screened hybrid": -0.2, "r²SCAN+rVV10": -0.19, "rev-vdW-DF2": -0.2}, {"member": "Hf_W in WS₂", "note": "HSE06's gap is 2.36 eV.", "HSE06": -0.33, "screened hybrid": -0.31, "r²SCAN+rVV10": -0.27, "rev-vdW-DF2": -0.29}, {"member": "Hf_W in WSe₂", "note": "HSE06's gap is 2.08 eV.", "HSE06": -0.32, "screened hybrid": -0.29, "r²SCAN+rVV10": -0.25, "rev-vdW-DF2": -0.27}, {"member": "Hf_Mo in MoSe₂", "note": "HSE06's gap is 1.98 eV.", "HSE06": -0.22, "screened hybrid": -0.2, "r²SCAN+rVV10": -0.17, "rev-vdW-DF2": -0.22}, {"member": "Hf_Mo in MoTe₂", "note": "HSE06's gap is 1.57 eV.", "HSE06": -0.16, "screened hybrid": -0.14, "r²SCAN+rVV10": -0.12, "rev-vdW-DF2": -0.16}, {"member": "Hf_B in h-BN", "note": "HSE06's gap is 5.67 eV. The defect overlaps its images, so this value depends on the cell's size. In r²SCAN+rVV10 it moves by +0.18 eV from Γ to the zone's boundary. In HSE06, the screened hybrid, r²SCAN+rVV10, rev-vdW-DF2 and r²SCAN+rVV10 with spin–orbit coupling electrons reach far into the cell's vacuum, so that state may not be bound.", "HSE06": 2.86, "screened hybrid": 3.26, "r²SCAN+rVV10": 2.52, "rev-vdW-DF2": 2.54}, {"member": "Hf_In in InSe", "note": "HSE06's gap is 2.27 eV. In rev-vdW-DF2 a carrier spreads over the cell, unlike in HSE06.", "HSE06": 1.07, "screened hybrid": 1.13, "r²SCAN+rVV10": 0.96, "rev-vdW-DF2": 1.02}, {"member": "Hf_Zr in ZrS₂", "note": "No such level was found in or near the gap."}, {"member": "Hf_Zr in ZrSe₂", "note": "No such level was found in or near the gap."}, {"member": "Hf_Pt in PtSe₂", "note": "HSE06's gap is 1.98 eV.", "HSE06": 1.14, "screened hybrid": 1.15, "r²SCAN+rVV10": 1.08}, {"member": "Hf_Pt in PtS₂", "note": "HSE06's gap is 2.69 eV. In HSE06 and the screened hybrid the perfect sheet's own level for trapped electrons is deeper than this one or within 0.2 eV of it, so in this step the defect holds them little better, if at all.", "HSE06": 1.46, "screened hybrid": 1.41, "r²SCAN+rVV10": 1.37}, {"member": "Hf_Sn in SnS₂", "note": "HSE06's gap is 2.52 eV. The defect overlaps its images, so this value depends on the cell's size.", "HSE06": 1.35, "screened hybrid": 1.4}, {"member": "Hf_Pd in PdSe₂", "note": "HSE06's gap is 2.21 eV.", "HSE06": 1.03, "screened hybrid": 0.92, "r²SCAN+rVV10": 0.85, "rev-vdW-DF2": 0.84}, {"member": "Hf_Mo in MoSSe", "note": "HSE06's gap is 2.10 eV.", "screened hybrid": -0.16, "r²SCAN+rVV10": -0.15}, {"member": "Hf_W in WSSe", "note": "HSE06's gap is 2.24 eV.", "HSE06": -0.3, "screened hybrid": -0.27, "r²SCAN+rVV10": -0.24, "rev-vdW-DF2": -0.27}, {"member": "Hf_W in WTe₂", "note": "HSE06's gap is 1.53 eV.", "HSE06": -0.21, "r²SCAN+rVV10": -0.15, "rev-vdW-DF2": -0.14}, {"member": "Hf_Ti in TiS₃", "note": "No such level was found in or near the gap."}]}]}